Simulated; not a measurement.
{"formula": "U2Co3Al9", "space_group": "Cmcm", "property": "altermagnetism and spin splitting", "method": {"name": "r²SCAN", "program": "dft", "known_error": "Its classing of a given order agreed with a second analysis for all 137 antiferromagnets in our tests, so it is as sure as the calculated order and structure."}, "notes": ["The values leave out spin–orbit coupling.", "The remaining notes are on the crystal's structure and ground state.", "r²SCAN puts the magnetic metals Cr, Fe and Co too low in energy beside many of their compounds, so one that has been made can seem unstable, most of all where that element is among its competing phases.", "A partly filled 5f shell has several states in r²SCAN, and a calculation can end in one that is up to 0.1 eV per atom above the lowest, with another gap and another ranking of the magnetic orders. In our tests, r²SCAN's volumes for metals with moments on uranium ran from 4% too small to 7% too large.", "The moments on uranium are the spins alone, without the orbital moment, which opposes the spin and is usually as large or larger. The real moments on uranium, and their order, may be quite different, and in many such metals they vanish.", "DFT can miss strong correlation in the 5f bands of uranium, so the real states at the Fermi level may be quite different.", "r²SCAN can give a metal moments that are too large, or that the real one lacks, and can choose the wrong order."], "structure": {"cell": {"a": 12.743, "b": 7.5, "c": 9.167}, "sites": [["U", "8g", 0.1595, 0.1687, 0.25], ["Co", "4a", 0, 0, 0], ["Co", "8e", 0.3276, 0, 0], ["Al", "4c", 0, 0.8715, 0.25], ["Al", "8f", 0, 0.3337, 0.0406], ["Al", "8g", 0.1064, 0.5519, 0.25], ["Al", "16h", 0.1679, 0.1681, 0.5714]], "relaxed_in": "r²SCAN", "starting_structure": "a calculated one from the Materials Project"}, "values": {"is_altermagnet": false, "largest_spin_moment_within_a_sphere_μB": 2.16, "best_other_order_less_best_altermagnet_meV_per_magnetic_atom": -20}, "ground_state": {"method": "r²SCAN", "program": "dft", "energy_above_hull_meV_per_atom": 21, "magnetic_order": "antiferromagnetic"}, "notes_on_the_results": {"notes": ["In the calculated order, spins are parallel out to 4.07 Å, and opposed in all of the U–U pairs at 4.40 Å and in none at 5.24 Å. The real crystal's pattern can be another.", "It isn't an altermagnet, since a translation takes one spin's atoms to the other's, which makes the two spins' bands the same at every k-point. Of the orders that were searched, the best altermagnet lies 20 meV per U higher. That compares the best order of each sort on the structure and k-points of the search's rougher runs, and so leaves out what each gains by relaxing."]}}